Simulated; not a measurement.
{"formula": "Cs4B2O5", "space_group": "Cm", "property": "spin–orbit splittings at the band edges", "method": {"name": "r²SCAN with spin–orbit coupling", "program": "dft", "known_error": "In our tests on 11 semiconductors with no atom heavier than tellurium, r²SCAN's split-off energies were typically 5% under the measured ones (in Carrier and Wei, arXiv:cond-mat/0403409), while its gaps are usually too narrow, and its spin splittings have had only one test against measurement (Sakano et al., arXiv:1205.3005)."}, "notes": ["The bands, and so the gap, were made self-consistent with spin–orbit coupling, with no atom moved.", "Coordinates of k are in the reciprocal axes of the conventional cell.", "The remaining notes are on the crystal's structure and ground state.", "The gap in r²SCAN is typically 20 to 30% too narrow, by our tests."], "values": {"r²SCAN_gap_without_the_coupling_eV": 3.07, "r²SCAN_gap_with_the_coupling_eV": 3.07, "valence_top_at": "zone-boundary point k = (1, 0, 0)", "conduction_bottom_at": "Γ", "valence_spin_splitting_meV": 0, "valence_spin_splitting_coefficient_α_eV_Å": "under 0.05", "conduction_spin_splitting_meV": 0, "conduction_spin_splitting_coefficient_α_eV_Å": "under 0.05"}, "structure": {"cell": {"a": 10.319, "b": 6.304, "c": 7.663, "beta": 104.12}, "sites": [["Cs", "2a", 0, 0, 0], ["Cs", "2a", 0.1827, 0, 0.5201], ["Cs", "2a", 0.4272, 0, 0.276], ["Cs", "2a", 0.6212, 0, 0.7825], ["B", "2a", 0.722, 0, 0.2393], ["B", "2a", 0.867, 0, 0.5621], ["O", "2a", 0.7376, 0, 0.4337], ["O", "4b", 0.2105, 0.308, 0.1561], ["O", "4b", 0.4219, 0.3091, 0.6212]], "relaxed_in": "r²SCAN", "starting_structure": "a calculated one from the Alexandria database"}, "ground_state": {"method": "r²SCAN", "program": "dft", "energy_above_hull_meV_per_atom": 23, "magnetic_order": "none"}, "notes_on_the_results": {"notes": ["Without the coupling, neither edge is a threefold level that lies clear of the other bands, so no split-off energy is given.", "Spins at the valence edge: the band's two branches lie within 1 meV of each other. Near the zone-boundary point k = (1, 0, 0) they have no splitting that is linear in k, or one with a coefficient under 0.05 eV Å. The fit gives about 0.020, which is too small to be resolved here.", "Spins at the conduction edge: the band's two branches lie within 1 meV of each other. Near Γ they have no splitting that is linear in k, or one with a coefficient under 0.05 eV Å. The fit gives about 0.025, which is too small to be resolved here."]}, "run_times": {"this_property": ["r²SCAN+SOC single point with band energies (11 atoms, 36 k-points, with a search for the band edges over many further k-points): 43 s on 16 vCPUs (Intel Xeon)."]}}